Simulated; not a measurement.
{"formula": "BiInSe2", "space_group": "R3m", "property": "large polarons", "method": {"name": "r²SCAN+rVV10, by Fröhlich's model and Feynman's solution of it, from the band masses, the Born charges and the vibrations at Γ, with the response to a field in r²SCAN", "program": "dft", "known_error": "In our tests on six simple semiconductors and halides, the electrons' coupling lay within 20% of the value that follows from measurements in five (listed by Devreese, arXiv:cond-mat/0004497) and was half of it in CuCl (whose measured phonon we took from memory), and holes, edges of d or f bands and compounds of Pb, Bi or Po weren't tested."}, "notes": ["Spin–orbit coupling is left out. Where an edge is made of the levels of Bi or In or Se, other than s levels, it can change that carrier's mass severalfold, and the other values change with the mass.", "Masses are in electron masses, at the polar phonons' energy from each band edge, and α is the Fröhlich coupling. The model leaves out short-range forces, which can trap a carrier whatever its α.", "Here k is in the reciprocal vectors of the cell that is given.", "The remaining notes are on the crystal's structure and ground state.", "The ground state's two gaps alone don't show whether spin–orbit coupling has inverted the bands.", "Without spin–orbit coupling, the gap in r²SCAN+rVV10 of a compound of Pb, Bi or Po can be far wider than the real one, as it is in PbTe and Bi₂Te₃.", "With spin–orbit coupling a gap in r²SCAN+rVV10 is usually too narrow, unless the bands are inverted, so it needn't be nearer the real one than the gap without."], "caution": "Some of these results are doubtful; see the notes after them.", "values": {"electron_frohlich_coupling": 0.557, "electron_polaron_binding_meV": 10.0, "electron_polaron_mass_m_e": 0.28, "hole_frohlich_coupling": 0.578, "hole_polaron_binding_meV": 10, "hole_polaron_mass_m_e": 0.3, "mean_longitudinal_polar_phonon_meV": 18}, "structure": {"cell": {"a": 4.157, "c": 23.44}, "sites": [["Bi", "3a", 0, 0, 0], ["In", "3a", 0, 0, 0.1759], ["Se", "3a", 0, 0, 0.4023], ["Se", "3a", 0, 0, 0.5879]], "relaxed_in": "r²SCAN+rVV10", "starting_structure": "a calculated one from the Alexandria database"}, "ground_state": {"method": "r²SCAN+rVV10", "program": "dft", "energy_above_hull_meV_per_atom": 115, "magnetic_order": "none"}, "notes_on_the_results": {"notes": ["ε∞ is 18.96 and ε₀ is 64.8, and 1/ε∞ − 1/ε₀, as a mean over directions, is 0.0373. The longitudinal polar modes that screen most lie between 14 and 20 meV.", "Electrons, at a point near k = (0.03, 0.01, 0): the conductivity mass is 0.24, and α uses ⟨√m⟩² = 0.28. Summed over the polar modes, α is 0.56, and with a mean phonon of 18 meV the length √(ħ/2mω) is 27.5 Å. The polaron is bound by 10 meV, and its mass is 0.28. With the band's anisotropy, the coupling is taken to add to the polaron's mass as α = 0.69 would in a round band. By direction and band, the masses run from about 0.14 to 0.86 or more, so one mass stands for them only roughly. Another valley at a point near k = (0.46, 0, 0.98), 0.07 eV further from the gap, is left out.", "Holes, at a point near k = (0.02, 0.02, 0): the conductivity mass is 0.26, and α uses ⟨√m⟩² = 0.30. Summed over the polar modes, α is 0.58, and with a mean phonon of 18 meV the length √(ħ/2mω) is 26.5 Å. The polaron is bound by 10.3 meV, and its mass is 0.30. With the band's anisotropy, the coupling is taken to add to the polaron's mass as α = 0.70 would in a round band. By direction and band, the masses run from about 0.14 to 0.87 or more, so one mass stands for them only roughly.", "With so narrow a calculated gap, ε∞ and a light band's mass can be far off, and the polarons' values with them.", "Spin–orbit coupling more than halves the gap in r²SCAN+rVV10, so these values, which leave it out, may be far off.", "The remaining notes are on the crystal's structure and ground state.", "Another structure of this formula, one built by analogy with a form of TlBiSe₂, in space group R-3m, lies 26 meV per atom below the crystal."]}, "run_times": {"this_property": ["r²SCAN+rVV10 finite-difference Γ-point phonons with their ground state (4 atoms, 392 k-points): 29 s on 16 vCPUs (AMD EPYC).", "r²SCAN DFPT permittivity and Born charges with their ground state (4 atoms, 392 k-points, further k-points of its own for the field's response): 32 s on 16 vCPUs (AMD EPYC).", "r²SCAN+rVV10 single point with band energies, 2 runs (4 atoms, 242 k-points, bands at 393 k-points): 13 s each on 16 vCPUs (AMD EPYC).", "r²SCAN+rVV10 single point with band energies, 6 runs (4 atoms, 242 k-points): from 6 s (bands at 11 k-points) to 11 s (bands at 31 k-points) on 4 vCPUs (AMD EPYC), summing to 51 s.", "Together these used 27 vCPU-minutes."]}}